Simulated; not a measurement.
{"material": "BiAlO₃/La₀.₅Bi₀.₅AlO₃ on LSAT(001)", "family": "junctions of perovskite oxides", "design": {"substrate": "LSAT", "face": "001", "first": "BiAlO3", "second": "La0.5Bi0.5AlO3"}, "junction": "BiAlO₃/La₀.₅Bi₀.₅AlO₃ on LSAT(001)", "structure": "perovskite", "substrate": "LSAT", "face": "(001)", "method": {"program": "dft", "version": "0.2.0 for most permittivities and relaxations of superlattices", "settings": "PAW at 520 eV. Each layer is relaxed in r²SCAN as a strained bulk crystal. Its band edges are those of a dielectric-dependent hybrid, which is PBE0 with its share of exact exchange set once to the inverse of the layer's electronic permittivity in r²SCAN. r²SCAN adds the shifts from a finer k-mesh and from spin–orbit coupling. The potentials at the atoms of an r²SCAN superlattice line up the two layers, whose middles are held while the interfaces relax, and the barriers are the mean of its two interfaces'."}, "check_against_measurements": {"summary": "The barrier for holes was compared with five measured junctions (Schafranek et al., 2011; Treske et al., 2015; Baniecki et al., 2017; Kim et al., 2019; Hoffmann et al., 2026), which are too few for a verdict. Two of the five are photoemission values that their authors think 0.3 and 0.4 eV too small, and two more junctions were left out since laboratories disagree. Its mean error was 0.58 eV in a value, more than the measured values' mean size of 0.34 eV, and 0.43 eV in a change between two junctions, which beats predicting no change (0.73 eV) only through one of the five. Two barriers calculated as 1.1 eV were measured as 0.16 and 0.30 eV, and one calculated as −0.54 eV as 0.15 eV. HSE06, which hadn't been chosen beforehand, did better on the same five, with 0.37 eV in a value and 0.16 eV in a change. The barrier for electrons did worse than predicting no change, with a mean error of 1.2 eV on six junctions, whose values were derived from valence offsets and gaps, or from tunnelling fits that their authors call underestimates (Kim et al., 2017 and 2019; Cho et al., 2021). Alloys and the gaps are unchecked.", "properties": {"barrier for holes": {"bar": "missed, with too few cases, an error in a change of 0.43 eV, against a bar of 0.35 and 0.73 for predicting no change, and an error in a value of 0.58 eV, against a bar of 0.17", "least_change_taken_as_resolved": "0.75 eV"}}, "failed": {"barrier for electrons": "an error in a change of 0.83 eV, against a bar of 0.13 and 0.27 for predicting no change"}}, "warnings": "An alloy is one small ordered cell, the interfaces are undoped, and the atoms don't vibrate. Whether a layer could be grown, or would relax its strain, separate or take another structure, is untested. Each bulk layer keeps a centre of inversion, so a ferroelectric is calculated unpolarised. The superlattice's free planes can polarise. In five junctions with a titanate, barring their moves in the plane changed the r²SCAN line-up by up to 0.05 eV. Relaxed in the DFT code's r²SCAN, eleven alloys' lattice constants lay from 0.1% below to 0.8% above the interpolated ones, so an alloy's strains can be out by that much. Two B cations in equal amounts are in rock-salt order, whose gap may be far from a random alloy's. The layers share an AO plane at one interface and a BO₂ plane at the other, and the barriers are the mean of the two. Those planes leave no charge even where the cations' valences differ, so any electron gas is left out.", "definitions": "The barrier for electrons is the second layer's conduction edge less the first's, and that for holes is the first's valence edge less the second's. Of the four methods, the last is the result, and the only one that the check against measurements speaks of. The substrate only sets the lattice in the plane. Strain is positive under tension, against a lattice that in an alloy is interpolated linearly between calculated ones.", "barriers_from_the_first_layer_into_the_second_eV": {"r²SCAN": {"electrons": 1.395, "holes": 0.159}, "HSE06": {"electrons": 1.484, "holes": 0.153}, "dielectric-dependent hybrid": {"electrons": 1.531, "holes": 0.277}, "that hybrid with spin–orbit coupling": {"electrons": 1.25, "holes": 0.243}}, "calculated_alignment": "straddling (type I)", "layers": [{"material": "BiAlO₃", "is_an_ordered_model_of_an_alloy": false, "strains_along_the_cell_vectors_in_the_plane_percent": [2.11, 2.11], "principal_strains_in_the_plane_percent": [2.11, 2.11], "strain_along_the_growth_percent": -1.16, "mean_bonds_A": {"Al–O": 1.933}, "mean_B_O_B_angles_degrees": {"in the plane": 164.3, "across the plane": 159.8}, "electronic_permittivity_r2scan": 5.73, "share_of_exact_exchange": 0.174, "orbitals_of_the_edges_r2scan": {"valence": {"O 2s": 0.005, "O 2p": 0.836, "Al 3p": 0.007, "Bi 6s": 0.128, "Bi 6p": 0.023}, "conduction": {"O 2s": 0.123, "O 2p": 0.081, "Al 3s": 0.012, "Bi 6p": 0.783}}, "gap_eV": {"r²SCAN": 2.519, "HSE06": 3.155, "dielectric-dependent hybrid": 3.297, "that hybrid with spin–orbit coupling": 2.878}, "structure_before_relaxing_A": {"symbols": ["O", "O", "O", "O", "O", "O", "O", "O", "O", "O", "O", "O", "Al", "Al", "Al", "Al", "Bi", "Bi", "Bi", "Bi"], "cell": [[5.463, 0.0, 0.0], [0.0, 5.463, 0.0], [0.0, 0.0, 7.47072]], "positions": [[1.229175, 1.502325, -0.186794], [3.960675, 1.229175, 0.186794], [1.502325, 4.233825, -0.186794], [4.233825, 3.960675, 0.186794], [0.273112, 0.0, 1.86768], [2.458388, 2.7315, 1.86768], [1.229175, 1.502325, 3.922154], [3.960675, 1.229175, 3.548566], [1.502325, 4.233825, 3.922154], [4.233825, 3.960675, 3.548566], [-0.273112, 0.0, 5.60304], [3.004612, 2.7315, 5.60304], [0.0, 0.0, 0.0], [2.7315, 2.7315, 0.0], [0.0, 0.0, 3.73536], [2.7315, 2.7315, 3.73536], [2.7315, 0.0, 1.86768], [0.0, 2.7315, 1.86768], [2.7315, 0.0, 5.60304], [0.0, 2.7315, 5.60304]]}, "structure_after_relaxing_A": {"symbols": ["O", "O", "O", "O", "O", "O", "O", "O", "O", "O", "O", "O", "Al", "Al", "Al", "Al", "Bi", "Bi", "Bi", "Bi"], "cell": [[5.463, 0.0, 0.0], [0.0, 5.463, 0.0], [0.0, 0.0, 7.47755]], "positions": [[1.407, 1.325861, 7.21707], [4.1385, 1.405639, 0.26048], [1.3245, 4.057361, 7.21707], [4.056, 4.137139, 0.26048], [0.305549, 0.131713, 1.869387], [2.425951, 2.863213, 1.869387], [1.407, 1.325861, 3.999255], [4.1385, 1.405639, 3.478295], [1.3245, 4.057361, 3.999255], [4.056, 4.137139, 3.478295], [5.157451, -0.131713, 5.608162], [3.037049, 2.599787, 5.608162], [0.0, -0.0, -0.0], [2.7315, 2.7315, -0.0], [-0.0, -0.0, 3.738775], [2.7315, 2.7315, 3.738775], [2.821292, -0.293776, 1.869387], [-0.089792, 2.437724, 1.869387], [2.641708, 0.293776, 5.608162], [0.089792, 3.025276, 5.608162]]}}, {"material": "La₀.₅Bi₀.₅AlO₃", "is_an_ordered_model_of_an_alloy": true, "strains_along_the_cell_vectors_in_the_plane_percent": [2.0, 2.0], "principal_strains_in_the_plane_percent": [2.0, 2.0], "strain_along_the_growth_percent": -1.54, "mean_bonds_A": {"Al–O": 1.924}, "mean_B_O_B_angles_degrees": {"in the plane": 168.0, "across the plane": 162.1}, "electronic_permittivity_r2scan": 5.07, "share_of_exact_exchange": 0.197, "orbitals_of_the_edges_r2scan": {"valence": {"O 2p": 0.882, "La 5d": 0.007, "La 4f": 0.008, "Bi 6s": 0.086, "Bi 6p": 0.009}, "conduction": {"O 2s": 0.107, "O 2p": 0.152, "Al 3s": 0.011, "Al 3p": 0.008, "La 5d": 0.182, "Bi 6p": 0.537}}, "gap_eV": {"r²SCAN": 4.073, "HSE06": 4.792, "dielectric-dependent hybrid": 5.104, "that hybrid with spin–orbit coupling": 4.371}, "structure_before_relaxing_A": {"symbols": ["O", "O", "O", "O", "O", "O", "O", "O", "O", "O", "O", "O", "Al", "Al", "Al", "Al", "La", "Bi", "La", "Bi"], "cell": [[5.463, 0.0, 0.0], [0.0, 5.463, 0.0], [0.0, 0.0, 7.485628]], "positions": [[1.229175, 1.502325, -0.187129], [3.960675, 1.229175, 0.187129], [1.502325, 4.233825, -0.187129], [4.233825, 3.960675, 0.187129], [0.273167, 0.0, 1.871407], [2.458333, 2.7315, 1.871407], [1.229175, 1.502325, 3.929943], [3.960675, 1.229175, 3.555685], [1.502325, 4.233825, 3.929943], [4.233825, 3.960675, 3.555685], [-0.273167, 0.0, 5.614221], [3.004667, 2.7315, 5.614221], [0.0, 0.0, 0.0], [2.7315, 2.7315, 0.0], [0.0, 0.0, 3.742814], [2.7315, 2.7315, 3.742814], [2.7315, 0.0, 1.871407], [0.0, 2.7315, 1.871407], [2.7315, 0.0, 5.614221], [0.0, 2.7315, 5.614221]]}, "structure_after_relaxing_A": {"symbols": ["O", "O", "O", "O", "O", "O", "O", "O", "O", "O", "O", "O", "Al", "Al", "Al", "Al", "La", "Bi", "La", "Bi"], "cell": [[5.463, 0.0, 0.0], [0.0, 5.463, 0.0], [0.0, 0.0, 7.458187]], "positions": [[1.329369, 1.400956, 7.295805], [4.053747, 1.311331, 0.224579], [1.409253, 4.151669, 7.233608], [4.133631, 4.062044, 0.162382], [0.265233, 0.10752, 1.864547], [2.431729, 2.765248, 1.864547], [1.329369, 1.400956, 3.891476], [4.053747, 1.311331, 3.504515], [1.409253, 4.151669, 3.953672], [4.133631, 4.062044, 3.566711], [5.197767, -0.10752, 5.59364], [3.031271, 2.697752, 5.59364], [-0.0, 0.0, 0.0], [2.7315, 2.7315, 0.0], [-0.0, 0.0, 3.729094], [2.7315, 2.7315, 3.729094], [2.749556, -0.086408, 1.864547], [0.024062, 2.444758, 1.864547], [2.713444, 0.086408, 5.59364], [-0.024062, 3.018242, 5.59364]]}}], "superlattice": {"thicknesses_A": {"BiAlO₃": 20.6, "La₀.₅Bi₀.₅AlO₃": 24.2}, "atoms_held": [1, 3, 6, 8, 11, 14, 17, 20, 23, 26, 29, 31, 34, 36, 39, 42, 45, 48, 51, 53, 56, 59, 63, 66, 70, 73, 76, 79, 82, 85, 89, 92, 95, 98, 102, 105, 108, 111, 115, 118], "structure_before_relaxing_A": {"symbols": ["O", "O", "O", "O", "O", "O", "O", "O", "O", "O", "O", "O", "O", "O", "O", "O", "O", "O", "O", "O", "O", "O", "O", "O", "O", "O", "O", "O", "O", "O", "O", "O", "O", "Al", "Al", "Al", "Al", "Al", "Al", "Al", "Al", "Al", "Al", "Al", "Bi", "Bi", "Bi", "Bi", "Bi", "Bi", "Bi", "Bi", "Bi", "Bi", "Bi", "O", "O", "O", "O", "O", "O", "O", "O", "O", "O", "O", "O", "O", "O", "O", "O", "O", "O", "O", "O", "O", "O", "O", "O", "O", "O", "O", "O", "O", "O", "O", "O", "O", "O", "O", "O", "O", "O", "O", "Al", "Al", "Al", "Al", "Al", "Al", "Al", "Al", "Al", "Al", "Al", "Al", "Al", "La", "La", "La", "Bi", "Bi", "Bi", "La", "La", "La", "La", "Bi", "Bi", "Bi"], "cell": [[5.463, 0.0, 0.0], [0.0, 5.463, 0.0], [0.0, 0.0, 44.80237]], "positions": [[1.407, 1.325861, 44.54189], [1.407, 1.325861, 7.21707], [1.407, 1.325861, 14.69462], [4.1385, 1.405639, 7.73803], [4.1385, 1.405639, 15.21558], [1.3245, 4.057361, 44.54189], [1.3245, 4.057361, 7.21707], [1.3245, 4.057361, 14.69462], [4.056, 4.137139, 7.73803], [4.056, 4.137139, 15.21558], [0.305549, 0.131713, 1.869387], [0.305549, 0.131713, 9.346937], [0.305549, 0.131713, 16.824487], [2.425951, 2.863213, 1.869387], [2.425951, 2.863213, 9.346937], [2.425951, 2.863213, 16.824487], [1.407, 1.325861, 3.999255], [1.407, 1.325861, 11.476805], [1.407, 1.325861, 18.954355], [4.1385, 1.405639, 3.478295], [4.1385, 1.405639, 10.955845], [4.1385, 1.405639, 18.433395], [1.3245, 4.057361, 3.999255], [1.3245, 4.057361, 11.476805], [1.3245, 4.057361, 18.954355], [4.056, 4.137139, 3.478295], [4.056, 4.137139, 10.955845], [4.056, 4.137139, 18.433395], [5.157451, 5.331287, 5.608162], [5.157451, 5.331287, 13.085712], [3.037049, 2.599787, 5.608162], [3.037049, 2.599787, 13.085712], [3.037049, 2.599787, 20.563262], [0.0, 0.0, 0.0], [0.0, 0.0, 7.47755], [0.0, 0.0, 14.9551], [2.7315, 2.7315, 7.47755], [2.7315, 2.7315, 14.9551], [0.0, 0.0, 3.738775], [0.0, 0.0, 11.216325], [0.0, 0.0, 18.693875], [2.7315, 2.7315, 3.738775], [2.7315, 2.7315, 11.216325], [2.7315, 2.7315, 18.693875], [2.821292, 5.169224, 1.869387], [2.821292, 5.169224, 9.346937], [2.821292, 5.169224, 16.824487], [5.373208, 2.437724, 1.869387], [5.373208, 2.437724, 9.346937], [5.373208, 2.437724, 16.824487], [2.641708, 0.293776, 5.608162], [2.641708, 0.293776, 13.085712], [0.089792, 3.025276, 5.608162], [0.089792, 3.025276, 13.085712], [0.089792, 3.025276, 20.563262], [1.329369, 1.400956, 22.265427], [1.329369, 1.400956, 29.723614], [1.329369, 1.400956, 37.181801], [4.053747, 1.311331, 22.652388], [4.053747, 1.311331, 30.110575], [4.053747, 1.311331, 37.568762], [4.053747, 1.311331, 0.224579], [1.409253, 4.151669, 22.20323], [1.409253, 4.151669, 29.661417], [1.409253, 4.151669, 37.119604], [4.133631, 4.062044, 22.590191], [4.133631, 4.062044, 30.048378], [4.133631, 4.062044, 37.506565], [4.133631, 4.062044, 0.162382], [0.265233, 0.10752, 24.292356], [0.265233, 0.10752, 31.750543], [0.265233, 0.10752, 39.20873], [2.431729, 2.765248, 24.292356], [2.431729, 2.765248, 31.750543], [2.431729, 2.765248, 39.20873], [1.329369, 1.400956, 26.319285], [1.329369, 1.400956, 33.777472], [1.329369, 1.400956, 41.235659], [4.053747, 1.311331, 25.932324], [4.053747, 1.311331, 33.390511], [4.053747, 1.311331, 40.848698], [1.409253, 4.151669, 26.381481], [1.409253, 4.151669, 33.839668], [1.409253, 4.151669, 41.297855], [4.133631, 4.062044, 25.99452], [4.133631, 4.062044, 33.452707], [4.133631, 4.062044, 40.910894], [5.197767, 5.35548, 20.563262], [5.197767, 5.35548, 28.021449], [5.197767, 5.35548, 35.479636], [5.197767, 5.35548, 42.937823], [3.031271, 2.697752, 28.021449], [3.031271, 2.697752, 35.479636], [3.031271, 2.697752, 42.937823], [-0.0, 0.0, 22.427809], [-0.0, 0.0, 29.885996], [-0.0, 0.0, 37.344183], [2.7315, 2.7315, 22.427809], [2.7315, 2.7315, 29.885996], [2.7315, 2.7315, 37.344183], [2.7315, 2.7315, -0.0], [-0.0, 0.0, 26.156903], [-0.0, 0.0, 33.61509], [-0.0, 0.0, 41.073277], [2.7315, 2.7315, 26.156903], [2.7315, 2.7315, 33.61509], [2.7315, 2.7315, 41.073277], [2.749556, 5.376592, 24.292356], [2.749556, 5.376592, 31.750543], [2.749556, 5.376592, 39.20873], [0.024062, 2.444758, 24.292356], [0.024062, 2.444758, 31.750543], [0.024062, 2.444758, 39.20873], [2.713444, 0.086408, 20.563262], [2.713444, 0.086408, 28.021449], [2.713444, 0.086408, 35.479636], [2.713444, 0.086408, 42.937823], [5.438938, 3.018242, 28.021449], [5.438938, 3.018242, 35.479636], [5.438938, 3.018242, 42.937823]]}, "structure_after_relaxing_A": {"symbols": ["O", "O", "O", "O", "O", "O", "O", "O", "O", "O", "O", "O", "O", "O", "O", "O", "O", "O", "O", "O", "O", "O", "O", "O", "O", "O", "O", "O", "O", "O", "O", "O", "O", "Al", "Al", "Al", "Al", "Al", "Al", "Al", "Al", "Al", "Al", "Al", "Bi", "Bi", "Bi", "Bi", "Bi", "Bi", "Bi", "Bi", "Bi", "Bi", "Bi", "O", "O", "O", "O", "O", "O", "O", "O", "O", "O", "O", "O", "O", "O", "O", "O", "O", "O", "O", "O", "O", "O", "O", "O", "O", "O", "O", "O", "O", "O", "O", "O", "O", "O", "O", "O", "O", "O", "O", "Al", "Al", "Al", "Al", "Al", "Al", "Al", "Al", "Al", "Al", "Al", "Al", "Al", "La", "La", "La", "Bi", "Bi", "Bi", "La", "La", "La", "La", "Bi", "Bi", "Bi"], "cell": [[5.463, 0.0, 0.0], [0.0, 5.463, 0.0], [0.0, 0.0, 44.80237]], "positions": [[1.337831, 1.407043, 44.61991], [1.407, 1.325861, 7.21707], [1.418675, 1.317499, 14.714694], [4.1385, 1.405639, 7.73803], [4.156652, 1.424289, 15.204082], [1.345653, 4.118875, 44.575314], [1.3245, 4.057361, 7.21707], [1.313655, 4.051786, 14.698977], [4.056, 4.137139, 7.73803], [4.035593, 4.163829, 15.194422], [0.263602, 0.12896, 1.87181], [0.305549, 0.131713, 9.346937], [0.263627, 0.130065, 16.827587], [2.455096, 2.880841, 1.882035], [2.425951, 2.863213, 9.346937], [2.453117, 2.88261, 16.816993], [1.417017, 1.31947, 3.98221], [1.407, 1.325861, 11.476805], [1.335687, 1.408159, 18.88244], [4.15731, 1.423895, 3.495834], [4.1385, 1.405639, 10.955845], [4.101972, 1.426129, 18.460592], [1.314844, 4.053085, 3.998343], [1.3245, 4.057361, 11.476805], [1.346214, 4.119976, 18.928207], [4.034786, 4.165167, 3.506186], [4.056, 4.137139, 10.955845], [4.005438, 4.203018, 18.515068], [5.159252, 5.335347, 5.615805], [5.157451, 5.331287, 13.085712], [3.031326, 2.599685, 5.612169], [3.037049, 2.599787, 13.085712], [2.806073, 2.696234, 20.563502], [0.012068, -0.046817, -0.009879], [0.0, 0.0, 7.47755], [-0.011314, -0.00319, 14.946505], [2.7315, 2.7315, 7.47755], [2.747519, 2.733231, 14.950402], [-0.012367, -0.003464, 3.754182], [0.0, 0.0, 11.216325], [0.013076, -0.044955, 18.709139], [2.749368, 2.731764, 3.74874], [2.7315, 2.7315, 11.216325], [2.749284, 2.722376, 18.677326], [2.819038, 5.152789, 1.890874], [2.821292, 5.169224, 9.346937], [2.820248, 5.15521, 16.807052], [5.415882, 2.376157, 1.842365], [5.373208, 2.437724, 9.346937], [5.41232, 2.378765, 16.855795], [2.647191, 0.285898, 5.608385], [2.641708, 0.293776, 13.085712], [0.098405, 3.015045, 5.606941], [0.089792, 3.025276, 13.085712], [0.368461, 2.631633, 20.578886], [1.340519, 1.394931, 22.271962], [1.329369, 1.400956, 29.723614], [1.321096, 1.408596, 37.187532], [4.080898, 1.37615, 22.665659], [4.053747, 1.311331, 30.110575], [4.057359, 1.315901, 37.561583], [4.104474, 1.424467, 0.237888], [1.365553, 4.13441, 22.227222], [1.409253, 4.151669, 29.661417], [1.407832, 4.155846, 37.120928], [4.032518, 4.166788, 22.571178], [4.133631, 4.062044, 30.048378], [4.126582, 4.071857, 37.498372], [4.005487, 4.201491, 0.183934], [0.254376, 0.118587, 24.287575], [0.265233, 0.10752, 31.750543], [0.25561, 0.117512, 39.21549], [2.440786, 2.757834, 24.301109], [2.431729, 2.765248, 31.750543], [2.440878, 2.756886, 39.201644], [1.323412, 1.405912, 26.313906], [1.329369, 1.400956, 33.777472], [1.342934, 1.392612, 41.232218], [4.05949, 1.320217, 25.942338], [4.053747, 1.311331, 33.390511], [4.082193, 1.375774, 40.837265], [1.402148, 4.152521, 26.382457], [1.409253, 4.151669, 33.839668], [1.365587, 4.132553, 41.274648], [4.119253, 4.079125, 26.007258], [4.133631, 4.062044, 33.452707], [4.032864, 4.165671, 40.930663], [5.211478, 5.567003, 20.554711], [5.199743, 5.357843, 28.025746], [5.197767, 5.35548, 35.479636], [5.212003, 5.565476, 42.947231], [3.025771, 2.697695, 28.023687], [3.031271, 2.697752, 35.479636], [2.807053, 2.696925, 42.938993], [-0.022397, -0.060695, 22.400794], [0.0, 0.0, 29.885996], [-0.005556, -0.005902, 37.342806], [2.798749, 2.752076, 22.450894], [2.7315, 2.7315, 29.885996], [2.7368, 2.738892, 37.342762], [2.752161, 2.719871, 0.021793], [-0.006625, -0.00559, 26.161037], [0.0, 0.0, 33.61509], [-0.021603, -0.062142, 41.101302], [2.735789, 2.740129, 26.160483], [2.7315, 2.7315, 33.61509], [2.799968, 2.75051, 41.05126], [2.747571, 5.390445, 24.292627], [2.749556, 5.376592, 31.750543], [2.747395, 5.389053, 39.210098], [0.043999, 2.415791, 24.310672], [0.024062, 2.444758, 31.750543], [0.043196, 2.416618, 39.191214], [2.791654, -0.027509, 20.552131], [2.715105, 0.086271, 28.019294], [2.713444, 0.086408, 35.479636], [2.79244, -0.030014, 42.949511], [5.441603, 3.016527, 28.026367], [5.438938, 3.018242, 35.479636], [5.833052, 2.629694, 42.923077]]}}, "run_times": ["r²SCAN relaxation of a strained layer in the DFT code, 4 runs (20 atoms): 51 to 119 s each on 16 vCPUs (AMD EPYC, Intel Xeon).", "r²SCAN bands and permittivity of a strained layer in the DFT code, 2 runs (20 atoms): 93 to 94 s each on 16 vCPUs (AMD EPYC, Intel Xeon).", "r²SCAN, HSE06, dielectric-dependent hybrid and spin–orbit levels of a strained layer in the DFT code, 2 runs (20 atoms): 132 to 260 s each on 16 vCPUs (AMD EPYC, Intel Xeon).", "r²SCAN relaxation of the superlattice (120 atoms): 165 s on 16 vCPUs (AMD EPYC)."]}